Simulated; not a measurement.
{"formula": "TiMnRhGa", "space_group": "I-4m2", "property": "electric field gradients and quadrupole couplings", "method": {"name": "r²SCAN", "program": "dft", "known_error": "In our tests on 74 crystals, none a known magnet or with a U, 83 quadrupole couplings lay typically 10% from the measured ones, but small ones can be far off, and in four salts with nearly degenerate d orbitals Fe's Mössbauer splittings were mostly 1.6 to 3 times too large."}, "notes": ["The gradients are for atoms at rest. Vzz is the tensor's principal value of largest size. A coupling is the size of eQVzz/h, for the isotope's tabulated quadrupole moment Q (Stone, IAEA, INDC(NDS)-0833, 2021).", "The gradients are those of the magnetic state, whose order, uneven filling of the orbitals or slight distortion can give a site a gradient or an asymmetry that the structure's symmetry forbids. Where it makes a site's atoms differ, the largest is given. An NQR line leaves out the hyperfine field of that order, which would split it.", "The remaining notes are on the crystal's structure and ground state.", "r²SCAN can choose the wrong magnetic order, or give one to a crystal that really has none."], "caution": "The crystal's structure or ground state is in some doubt; see the notes after the results.", "structure": {"cell": {"a": 4.423, "c": 5.845}, "sites": [["Ti", "2a", 0, 0, 0], ["Mn", "2c", 0, 0.5, 0.25], ["Rh", "2d", 0, 0.5, 0.75], ["Ga", "2b", 0, 0, 0.5]], "relaxed_in": "r²SCAN", "starting_structure": "a calculated one from the Open Quantum Materials Database"}, "values": {"sites": {"Ti": {"Vzz_1e21_V_per_m2": -0.67, "asymmetry": 0.51, "isotope": "49Ti", "quadrupole_coupling_size_MHz": 4.0, "highest_NQR_line_MHz": 0.833}, "Mn": {"Vzz_1e21_V_per_m2": -0.31, "asymmetry": 0.0, "isotope": "55Mn", "quadrupole_coupling_size_MHz": 2.46, "highest_NQR_line_MHz": 0.737}, "Rh": {"Vzz_1e21_V_per_m2": 0.57, "asymmetry": 0.0}, "Ga": {"Vzz_1e21_V_per_m2": -1.51, "asymmetry": 0.13, "Vzz_axis": "along c (towards a neighbouring Ti)", "isotope": "69Ga", "quadrupole_coupling_size_MHz": 6.23, "highest_NQR_line_MHz": 3.12}}}, "ground_state": {"method": "r²SCAN", "program": "dft", "energy_above_hull_meV_per_atom": 28, "magnetic_order": "antiferromagnetic"}, "notes_on_the_results": {"notes": ["By Löwdin's projections, Ga's p orbital along the axis of Vzz holds 0.98 electrons, and the two across it 0.97 each on average. These counts move charge from anions to cations, so they compare only between sites with like neighbours, and to about 0.03 electron. In our tests an imbalance of under 0.2 electron followed the gradient poorly.", "The remaining notes are on the crystal's structure and ground state.", "The crystal's relaxation began in space group F-43m with 4 atoms in the primitive cell, and didn't keep that symmetry.", "Calculated moments can open a gap as narrow as this crystal's in one that is really a metal, as r²SCAN's do in TaSe₂, though a real gap may also be wider."]}, "run_times": {"this_property": ["r²SCAN single point with electric field gradients (16 atoms, 1,024 k-points, spin-polarised): 58 s on 16 vCPUs (AMD EPYC).", "r²SCAN single point (16 atoms, 1,024 k-points, spin-polarised): 81 s on 16 vCPUs (AMD EPYC).", "Together these used 37 vCPU-minutes."]}}